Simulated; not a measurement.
{"formula": "H2SO4", "space_group": "C2/c", "property": "spin–orbit splittings at the band edges", "method": {"name": "r²SCAN with spin–orbit coupling", "program": "dft", "known_error": "In our tests on 11 semiconductors with no atom heavier than tellurium, r²SCAN's split-off energies were typically 5% under the measured ones (in Carrier and Wei, arXiv:cond-mat/0403409), while its gaps are usually too narrow, and its spin splittings have had only one test against measurement (Sakano et al., arXiv:1205.3005)."}, "notes": ["The bands, and so the gap, were made self-consistent with spin–orbit coupling, with no atom moved.", "The crystal has an inversion, which with time reversal keeps every level twofold, so no band's spins are split.", "Coordinates of k are in the reciprocal axes of the conventional cell.", "The remaining notes are on the crystal's structure and ground state.", "In a crystal of molecules, the gap in r²SCAN+rVV10 was typically 35 to 45% narrower than by G₀W₀ in our tests."], "structure": {"cell": {"a": 8.152, "b": 4.539, "c": 8.455, "beta": 111.9}, "sites": [["H", "8f", 0.1262, 0.1499, 0.132], ["S", "4e", 0, 0.4355, 0.25], ["O", "8f", 0.0049, 0.2284, 0.1066], ["O", "8f", 0.1611, 0.4011, 0.8209]], "relaxed_in": "r²SCAN+rVV10", "starting_structure": "a calculated one from the Materials Project"}, "values": {"r²SCAN_gap_without_the_coupling_eV": 7.11, "r²SCAN_gap_with_the_coupling_eV": 7.11, "valence_top_at": "zone-boundary point k = (1, 0, 0)", "conduction_bottom_at": "Γ", "valence_spin_splitting_meV": 0, "valence_spin_splitting_coefficient_α_eV_Å": 0, "conduction_spin_splitting_meV": 0, "conduction_spin_splitting_coefficient_α_eV_Å": 0}, "ground_state": {"method": "r²SCAN+rVV10", "program": "dft", "energy_above_hull_meV_per_atom": 0, "magnetic_order": "none"}, "notes_on_the_results": {"notes": ["Without the coupling, neither edge is a threefold level that lies clear of the other bands, so no split-off energy is given."]}, "run_times": {"this_property": ["r²SCAN single point, 2 runs (14 atoms): 4 s (64 k-points) and 12 s (256 k-points) on 4 vCPUs (Intel Xeon).", "r²SCAN single point with band energies (14 atoms, 64 k-points, bands at 149 k-points): 5 s on 16 vCPUs (AMD EPYC).", "r²SCAN single point with band energies, 2 runs (14 atoms, 64 k-points): 6 s (bands at 15 k-points) and 7 s (bands at 18 k-points) on 4 vCPUs (Intel Xeon).", "r²SCAN+SOC single point with band energies (14 atoms, 64 k-points, with a search for the band edges over many further k-points): 6 s on 16 vCPUs (AMD EPYC).", "Together these used 4.9 vCPU-minutes."]}}